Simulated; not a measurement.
{"title": "Rh dissolved in V₂N", "series": ["Guests in V₂N, between the sites", "Guests in V₂N, on the N site", "Guests in V₂N, on the V site", "Rh in conducting nitrides, between the sites", "Rh in conducting nitrides, on a metal's site", "Rh in conducting nitrides, on a non-metal's site"], "method": "Plane-wave PAW DFT in our DFT code, in a neutral periodic cell of the ideal crystal, of fixed size, at 0 K, with no zero-point energy or spin–orbit coupling. The learned potential PET-MAD-S 1.6 proposed starting structures, and gives none of the values. r²SCAN relaxed them with quicker settings: a 2×2×2 k-mesh, a smearing of 0.2 eV, coarser grids, larger cores for a host's late metals, and plane waves that fade out around 390 eV. r²SCAN's energies are single points at those structures, on a 6×6×6 mesh (interpolated from a coarser one) with that cutoff at 510 eV and a search for lower electronic and magnetic states, and are extrapolated from a smearing of 0.1 eV to none. PBEsol, RPBE and optB86b-vdW gave single points on the coarse mesh, with spin only where r²SCAN has moments and with those structures stretched to each one's own lattice, and take r²SCAN's correction for the mesh.", "definitions": "A solution energy is that of putting one guest atom in the crystal, and is positive where that costs energy. The guest comes from face-centred cubic Rh. A removed host atom goes to a reservoir at either of two limits. Each is where the host meets that pure element (body-centred cubic V; N₂ gas) or, if that comes first, where the other element's vacancies cost nothing. Each method has its own limits, which are named as in r²SCAN. These are outer bounds, which ignore antisites, the host's other compounds and any that the guest would form. A relaxation volume is by how much the defect would swell the crystal at a fixed shape (which the bulk modulus also assumes), from the cell's pressure. The strain energy is roughly what that swelling would take off the solution energy, and hasn't been taken off. A route's highest saddle includes the making of any vacancy, and so is its activation energy in equilibrium, along its easiest direction. Routes and sites that aren't listed aren't compared, and may be lower.", "known_errors": "These solution energies haven't been checked against measurements. Interstitials' barriers in compounds haven't been checked against measurements. In compounds, activation energies were on average 51% off the measured ones, and 9 of 10 were too high. That misses our mark for the values. In tests, a final mesh 1.6 times as dense moved 9 solution energies by 0.03 eV on average (0.9% of their size, and 0.06 eV at most). Cells of twice the size moved 15 solution energies by 0.05 eV on average (1.4% of their size, and 0.19 eV at most). VASP in our DFT code's place moved 9 solution energies by 0.01 eV on average (0.3% of their size, and 0.03 eV at most).", "host": {"name": "V₂N", "structure": "ε-Fe₂N type, a hexagonal metal with half its octahedral holes filled", "space_group": "P-31m (162)", "r²SCAN lattice constants, Å": [4.876, 4.876, 4.515], "r²SCAN bulk modulus, GPa": 287, "supercell": "108 sites, at least 10.75 Å from their images", "formation energy, eV per atom": {"r²SCAN": -1.1, "PBEsol": -1.12, "RPBE": -0.85, "optB86b-vdW": -1.1}, "r²SCAN mean Bader charges, e": {"V": 0.89, "N": -1.79}, "r²SCAN chemical potentials, in eV from the pure elements'": {"V-rich": {"V": 0.0, "N": -3.29}, "N-rich": {"V": -1.64, "N": 0.0}}}, "sites": {"on the V site": {"solution energy, eV": {"against pure V": {"r²SCAN": 2.33, "PBEsol": 2.32, "RPBE": 2.16, "optB86b-vdW": 2.27}, "V-rich": {"r²SCAN": 2.33, "PBEsol": 2.32, "RPBE": 2.16, "optB86b-vdW": 2.27}, "N-rich": {"r²SCAN": 0.68, "PBEsol": 0.63, "RPBE": 0.89, "optB86b-vdW": 0.62}}, "agreement": "r²SCAN, PBEsol, RPBE and optB86b-vdW put its value against pure V from 2.16 to 2.33 eV, a spread of 7% of r²SCAN's value.", "in r²SCAN": {"guest's nearest atoms' distances, Å": {"N": [2.01, 2.13, 2.13]}, "guest's Bader charge, e": -0.39, "guest's Bader volume, Å³": 16.1, "guest's moment, μB": 0.0, "relaxation volume, Å³": 2.4, "those distances in the perfect crystal, Å": {"N": [1.98, 1.98, 1.98]}, "guest's distance from the site, Å": 0.06, "largest move of a host atom, Å": 0.11, "strain energy of the fixed cell, eV": 0.0, "atoms around the guest (x y z from it, Å)": "N -0.83 1.44 1.12; N 1.71 0.00 -1.26; N -0.86 -1.48 -1.26; V 0.83 1.40 2.18; V -1.63 -0.02 2.18; V 2.41 1.37 -0.03; V -2.39 -1.40 -0.03; V 0.84 -1.45 2.23; V 0.00 2.81 -0.03; V -2.43 1.40 -0.03; V -0.03 -2.83 -0.07; V 2.46 -1.39 -0.07; V 0.82 -1.41 -2.32; V 0.87 1.38 -2.37; V -1.63 -0.06 -2.37; N 1.62 -2.81 1.04; N 1.63 2.78 -1.19; N -3.22 -0.02 -1.19"}}, "on the N site": {"solution energy, eV": {"against pure N": {"r²SCAN": 6.21, "PBEsol": 6.56, "RPBE": 5.43, "optB86b-vdW": 6.29}, "V-rich": {"r²SCAN": 2.93, "PBEsol": 3.18, "RPBE": 2.88, "optB86b-vdW": 3.01}, "N-rich": {"r²SCAN": 6.21, "PBEsol": 6.56, "RPBE": 5.43, "optB86b-vdW": 6.29}}, "agreement": "r²SCAN, PBEsol, RPBE and optB86b-vdW put its value against pure N from 5.43 to 6.56 eV, a spread of 18% of r²SCAN's value.", "in r²SCAN": {"guest's nearest atoms' distances, Å": {"V": [2.18, 2.18, 2.18, 2.67, 2.67, 2.67]}, "guest's Bader charge, e": -1.61, "guest's Bader volume, Å³": 18.8, "guest's moment, μB": 0.0, "relaxation volume, Å³": 13.8, "those distances in the perfect crystal, Å": {"V": [1.98, 1.98, 1.98, 1.98, 1.98, 1.98]}, "guest's distance from the site, Å": 0.99, "largest move of a host atom, Å": 0.55, "strain energy of the fixed cell, eV": 0.15, "atoms around the guest (x y z from it, Å)": "V -1.09 -1.88 0.01; V 2.18 0.00 0.01; V -1.09 1.88 0.01; V 0.83 -1.44 -2.09; V 0.83 1.44 -2.09; V -1.66 0.00 -2.09; V 0.83 -1.43 2.37; V -1.66 0.00 2.37; V 0.83 1.43 2.37; N 2.51 -1.44 1.28; N -0.01 -2.89 1.28; N -2.50 -1.45 1.28; N 2.51 1.44 1.28; N -2.50 1.45 1.28; N -0.01 2.89 1.28; V 1.61 -2.79 0.13; V -3.23 0.00 0.13; V 1.61 2.79 0.13; N 0.00 0.00 3.48", "each Wyckoff site's energy over the lowest, with the quicker settings, eV": [["1a", 0.0], ["2d", 0.56]]}}, "added, as an interstitial": {"solution energy, eV": {"r²SCAN": 4.41, "PBEsol": 4.5, "RPBE": 4.17, "optB86b-vdW": 4.29}, "agreement": "r²SCAN, PBEsol, RPBE and optB86b-vdW put it from 4.17 to 4.50 eV, a spread of 7% of r²SCAN's value.", "in r²SCAN": {"form": "The guest lies off the sites, 1.15 Å from the nearest. Empty or shared site: N (1.2 Å from the guest). An atom of N (3.3 Å from the guest) lies off the sites, 1.95 Å from an atom of V.", "guest's nearest atoms' distances, Å": {"V": [2.16, 2.16, 2.16, 2.73, 2.73, 2.74, 2.76, 2.76, 2.76]}, "guest's Bader charge, e": -1.54, "guest's Bader volume, Å³": 18.2, "guest's moment, μB": 0.0, "relaxation volume, Å³": 18.7, "atoms around the guest (x y z from it, Å)": "V -1.08 1.88 0.02; V 2.16 -0.01 0.03; V -1.08 -1.88 0.02; V 0.80 1.41 -2.20; V -1.62 -0.01 -2.20; V 0.82 -1.40 -2.20; V -1.65 -0.01 2.21; V 0.82 1.43 2.21; V 0.83 -1.42 2.21; N 0.02 2.92 -1.14; N -2.53 -1.44 -1.14; N 2.52 -1.48 -1.14; N -2.54 1.44 1.19; N 2.52 1.47 1.19; N 0.02 -2.92 1.19; N 0.00 0.00 3.26; V -3.28 0.03 -0.01; V 1.67 2.82 -0.01; V 1.62 -2.86 -0.01; N 0.00 0.00 -3.35", "strain energy of the fixed cell, eV": 0.28}}}, "compared": {"V-rich": {"lowest of these sites": {"r²SCAN": "V site", "PBEsol": "V site", "RPBE": "V site", "optB86b-vdW": "V site"}, "each route's highest saddle over the guest on its lowest site, eV": {"as an interstitial": {"r²SCAN": 4.16, "PBEsol": 4.24, "RPBE": 4.12, "optB86b-vdW": 4.01}, "by V vacancies": {"r²SCAN": 4.97, "PBEsol": 5.37, "RPBE": 4.66, "optB86b-vdW": 5.11}}, "lowest of these routes": {"r²SCAN": "as an interstitial", "PBEsol": "as an interstitial", "RPBE": "as an interstitial", "optB86b-vdW": "as an interstitial"}}, "N-rich": {"lowest of these sites": {"r²SCAN": "V site", "PBEsol": "V site", "RPBE": "V site", "optB86b-vdW": "V site"}, "each route's highest saddle over the guest on its lowest site, eV": {"as an interstitial": {"r²SCAN": 5.8, "PBEsol": 5.92, "RPBE": 5.39, "optB86b-vdW": 5.65}, "by V vacancies": {"r²SCAN": 3.33, "PBEsol": 3.69, "RPBE": 3.39, "optB86b-vdW": 3.47}}, "lowest of these routes": {"r²SCAN": "by V vacancies", "PBEsol": "by V vacancies", "RPBE": "by V vacancies", "optB86b-vdW": "by V vacancies"}}}, "run_times": ["r²SCAN relaxation of the perfect supercell, in our DFT code (108 atoms): 55 s on 16 vCPUs (AMD EPYC).", "r²SCAN single points at the full cutoff, on the fine mesh with a search for lower electronic states, and on the coarse mesh, in our DFT code (108 atoms): 657 s on 16 vCPUs (AMD EPYC).", "single points in PBEsol, RPBE, optB86b-vdW, in our DFT code (108 atoms): 103 s on 8 vCPUs (AMD EPYC).", "relaxations of a reference crystal or molecule in each functional, in our DFT code, 8 runs (1 to 9 atoms): 7 to 49 s each on 8 vCPUs (AMD EPYC).", "a search for single sites' forms with the learned potential PET-MAD-S 1.6, which only proposes structures, 2 runs (108 atoms): 76 to 215 s each on 4 vCPUs (AMD EPYC, Intel Xeon).", "r²SCAN relaxations of one site, in our DFT code, 2 runs (108 atoms): 334 to 747 s each on 8 vCPUs (AMD EPYC 9755).", "r²SCAN single points at the full cutoff, on the fine mesh with a search for lower electronic states, and on the coarse mesh, in our DFT code, 6 runs (108 to 109 atoms): 35 to 61 s each on one H100.", "single points in PBEsol, RPBE, optB86b-vdW, in our DFT code, 3 runs (108 to 109 atoms): 10 to 31 s each on one H100.", "a search for forms and paths with the learned potential PET-MAD-S 1.6, which only proposes structures (109 atoms): 1,164 s on 8 vCPUs (Intel Xeon).", "a stretch of the search for the lowest path, which is many r²SCAN relaxations and elastic bands, in our DFT code (109 atoms): 634 s on one H100."]}